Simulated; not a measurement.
{"fragment": "AlI3", "formula": "AlI3", "covered_by": "Cl*, 6 in the cell, or 5.9 a nm²", "face": "RhAl(110)", "about": "Part of a network of reactions for the thermal atomic layer deposition of RhAl on itself. The slab was cut from the crystal at rev-vdW-DF2's lattice (a = 2.990 Å), and is 6.4 Å thick, with its lowest 50% of atoms held and Al and Rh outermost. In rev-vdW-DF2 it had the lowest surface energy of 8 endings of 5 low-index faces that aren't polar, each in its smallest cell, at chemical potentials midway between those of the film's equilibria with its two neighbouring solids. In rev-vdW-DF2's tests of this slab with Cl, CO and an adatom, a finer k-mesh than the energies' moved an energy of adsorption by up to 0.04 eV (2.3%), a wider cell (where the site was the same) by 0.009 eV (0.5%), and more held layers by 0.06 eV (3.7%), where the percentages are of those energies' mean size.", "method": "Plane-wave PAW DFT in our DFT code. rev-vdW-DF2 made the structures and vibrations, from starts that learned potentials proposed, and r²SCAN+rVV10, optB88-vdW and RPBE are single points on those structures. optB88-vdW is close kin to rev-vdW-DF2, so their agreement shows little. RPBE has no dispersion, so it binds large fragments too weakly, to the slab and to each other. A star marks what is adsorbed. Energies are electronic, with no zero-point energy unless they say so. PET-MAD ran with D3 dispersion. The slab is Al32Rh32, with its lowest 32 atoms held, in a cell of 1.01 nm² by 25 Å, with a dipole correction. Its k-mesh is 2×2 shifted for structures and 3×3 for energies, which are extrapolated from a Gaussian smearing of 0.2 eV. Each energy had a search for lower electronic states. rev-vdW-DF2's also tested for a magnet, and the other methods have spin only where it found one. In a bond or a structure the slab's atoms are marked (s) and the layer's (l), and z is from the slab's highest atom under the layer alone. Atoms count as bonded within 1.22 times the sum of their covalent radii plus 0.1 Å, and hollows of different stacking aren't told apart. Wavenumbers are with the slab held still, so by the reduced mass the stretch of a bond to one of its atoms is too low, by up to about half where that atom is much the lighter. The layer is held still too, so the stretch of a heavy atom's bond to one of its light atoms can be several times too low. The layer's copies are spectators, and whatever the equation names is added to them. Every structure has that same count, which stay whole on the slab but are arranged anew, and its energy is taken against the layer alone, as its own search arranged it, which needn't be the lowest way. What is added can squeeze the spectators into the rest of a small cell, which can cost more than on a wide face at this coverage. Only a metal atom that is added, bare or in a complex, may bond to spectators, and not if one of its ligands is their like. Any other bond to one counts as another species, and so as another step. Whether such a layer would form, or last at a process's temperature, isn't tested here.", "the_layer_alone_in_rev-vdW-DF2": {"copies_by_their_bonds": {"Cl to 1 Al and 1 Rh": 4, "Cl to 1 Al and 2 Rh": 2}}, "known_errors": ["Against 9 binding energies of H, O and small molecules on Ru, Rh and Ir, derived from measurements, the mean absolute error was 0.33 eV (29% of the mean size) in rev-vdW-DF2, 0.49 (43%) in r²SCAN+rVV10, 0.33 (29%) in optB88-vdW and 0.29 (25%) in RPBE. In rev-vdW-DF2, all of them were too strong. RPBE's error is mostly that of NH₃ and two alkanes, which it binds too weakly or not at all. In rev-vdW-DF2, 7 differences between them of over 0.2 eV (0.61 on average) were 25% off, and 100% had the right sign. So rev-vdW-DF2 missed our pass mark (0.2 eV and 25%, with differences under 50% off and 85% right in sign). Trends between faces are barely tested. No measured case had a halogen, a precursor or a large ligand, or was on Mo or a compound.", "In all 26 whole reactions that were checked against tabulated enthalpies (of metal halides, carbonyls and RuO₄), all four methods put the way from the gaseous precursor to the film too far uphill, by a mean 1.6 to 1.9 eV a molecule (47% to 57% of the mean size). Their spread doesn't show this error, and how it's shared among the steps is unknown.", "That check is of clean faces. Among spectators only two values were checked, water's binding among O on Ru and CO's barrier to burning among O on Rh (with 0.44 of a layer, against the measured 0.5), and the mean absolute error was 0.18 eV (20% of the mean size) in rev-vdW-DF2, 0.33 (37%) in r²SCAN+rVV10, 0.18 (21%) in optB88-vdW and 0.27 (30%) in RPBE. These are too few for a pass.", "A lower arrangement may exist. A fragment that is no step's reactant has seldom had such a start.", "Of 161 random states and tops on covered faces, a search twice as long from another seed found one lower by over 0.1 eV for 29 (18%), by 1.12 eV at most, and only a higher one for 25. It found one for 1 of the 2 that had none.", "In 14 random cases with no spin in the narrower cells, VASP's r²SCAN+rVV10 gave the saddles' heights over their two ends within 0.008 eV of this program's on average (1.0% of their mean size), and 0.04 eV at worst."], "search": "The learned potential PET-MAD relaxed 56 starts, and then 56 changes to the lowest. The starts brought the free molecule down onto the layer or into a hole in it, or took its poses from the clean face, so a lower form may lie behind a barrier. One more had DFT's state on the clean face, held while the spectators settled. Some were set aside, as a spectator rose out of contact with the slab (2 starts); it broke up (2 starts). Another learned potential relaxed the lowest again. DFT relaxed 6 of the proposed structures.", "reaction": "AlI3(g) → AlI3*", "its_energy_eV": {"covered": {"rev-vdW-DF2": -2.01, "r²SCAN+rVV10": -2.27, "optB88-vdW": -1.95, "RPBE": -0.03, "range": "2.24 eV, 143% of their mean size (0.32 eV without RPBE)", "signs": "too near zero to tell"}, "clean": {"rev-vdW-DF2": -3.07, "r²SCAN+rVV10": -3.33, "optB88-vdW": -2.98, "RPBE": -1.58}}, "entrance": "PET-MAD pressed the molecule through the layer onto the slab and lifted it off in several ways, and DFT relaxed only the highest point of the lowest one or two, with the height of its centre held and springs that keep its bonds from stretching far, which can raise it. A point whose layer then moved by over 0.8 Å is passed over, so the easiest way in may be lower. It lay 4.1 Å from the slab, and at -0.33 eV against the free molecule in rev-vdW-DF2. So no clear barrier over the gas was seen, but the potential may hide one further in.", "in_rev-vdW-DF2": {"bonded": "Al to 2 Al and 2 Rh; I to 1 Al and 2 Rh (×2); Al to a spectator's Cl", "bonded_on_the_clean_face": "Al to 2 Al and 1 Rh; I to 1 Rh (×3)", "bonds_to_the_slab_Å": {"Al1–Rh(s)": [2.59, 2.59], "Al1–Al(s)": [2.87, 3.08], "I3–Rh(s)": [2.8, 2.81], "I3–Al(s)": [2.81], "I4–Rh(s)": [2.8, 2.81], "I4–Al(s)": [2.81]}, "own_bonds_Å": {"Al1–I2": 2.54, "Al1–I3": 3.17, "Al1–I4": 3.17}, "bader_charge_e": 0.81, "bader_charges_e": {"Al1": 1.92, "I2": -0.63, "I3": -0.24, "I4": -0.24}, "work_function_eV": {"the_layer_alone": 5.65, "with_it": 5.68}, "wavenumbers_cm-1": "38 52 58 59 80 84 97 115 125 159 303 360", "to_the_nearest_spectators_Å": ["Al1–Cl(l) 2.22", "Al1–Cl(l) 3.36", "I4–Cl(l) 3.58"], "structure_Å": "Al1 0.00 0.00 1.97; I2 -0.77 0.55 4.33; I3 -2.34 -2.13 2.09; I4 1.23 2.92 2.09; Al(s) -1.80 1.27 -0.18; Al(s) 1.67 -1.18 -0.05; Rh(s) 0.76 1.28 -0.15; Rh(s) -0.95 -1.14 -0.15; Al(s) -3.59 -1.12 -0.22; Rh(s) -2.66 -3.53 -0.31; Al(s) -0.13 3.76 -0.22; Rh(s) 2.45 3.69 -0.31; Cl(l) 1.78 -1.26 2.42; Cl(l) -2.75 1.93 1.75; Cl(l) 1.17 6.50 2.19"}, "doubts": ["Some of these results are doubtful; see the notes after them."], "notes_on_the_results": {"doubts": ["In AlI3* one Al–I bond is 3.17 Å, against another's 2.54, so that ligand has nearly left.", "In AlI3* one Al–I bond is 3.17 Å, against another's 2.54, so that ligand has nearly left.", "In rev-vdW-DF2 3 of 4 starts of AlI3* on the clean face didn't stay as they were. The lowest of those became AlI2* + I*, 0.26 eV below the given state, which may be short-lived.", "On PET-MAD 93 of 112 starts of AlI3* on the clean face broke up, so it may split as it lands. Its state is only the lowest that stayed whole."]}, "run_times": ["a search for a fragment's layers with the learned potential PET-MAD (80 atoms): 2,173 s on 16 vCPUs (AMD EPYC).", "anneals by molecular dynamics, and relaxations with a learned potential, and not DFT (70 atoms): 98 s on one shared H100.", "relaxations with a learned potential, and not DFT, 2 runs (70 to 74 atoms): 1 s each on one shared H100.", "rev-vdW-DF2 relaxation of a slab in our DFT code, 11 runs (70 to 74 atoms): 57 to 190 s each on 16 vCPUs (AMD EPYC, Intel Xeon).", "rev-vdW-DF2 single point on a slab in our DFT code, with a search for lower electronic states, 7 runs (70 to 74 atoms): 25 to 327 s each on 16 vCPUs (AMD EPYC, Intel Xeon).", "a search for a fragment's poses with the learned potential PET-MAD (68 atoms): 393 s on 16 vCPUs (AMD EPYC).", "a search for a fragment's poses among spectators with the learned potential PET-MAD (74 atoms): 615 s on 16 vCPUs (AMD EPYC).", "a search for spectators' places around a held fragment with the learned potential PET-MAD (74 atoms): 86 s on 16 vCPUs (AMD EPYC).", "r²SCAN+rVV10 single point on a slab in our DFT code, with a search for lower electronic states, 4 runs (70 to 74 atoms): 105 to 151 s each on 16 vCPUs (AMD EPYC, Intel Xeon).", "optB88-vdW single point on a slab in our DFT code, with a search for lower electronic states, 4 runs (70 to 74 atoms): 39 to 99 s each on 16 vCPUs (AMD EPYC, Intel Xeon).", "RPBE single point on a slab in our DFT code, with a search for lower electronic states, 4 runs (70 to 74 atoms): 27 to 68 s each on 16 vCPUs (AMD EPYC, Intel Xeon).", "rev-vdW-DF2 force constants of an adsorbate by finite differences in our DFT code (74 atoms): 243 s on 16 vCPUs (AMD EPYC).", "rev-vdW-DF2 relaxation with a molecule's height held in our DFT code, with the learned potential PET-MAD choosing the steps, 2 runs (74 atoms): 50 to 87 s each on 16 vCPUs (AMD EPYC, Intel Xeon)."]}